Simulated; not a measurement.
{"formula": "Ba2NH", "space_group": "R-3m", "property": "spin–orbit splittings at the band edges", "method": {"name": "r²SCAN with spin–orbit coupling", "program": "dft", "known_error": "In our tests on 11 semiconductors with no atom heavier than tellurium, r²SCAN's split-off energies were typically 5% under the measured ones (in Carrier and Wei, arXiv:cond-mat/0403409), while its gaps are usually too narrow, and its spin splittings have had only one test against measurement (Sakano et al., arXiv:1205.3005)."}, "notes": ["The bands, and so the gap, were made self-consistent with spin–orbit coupling, with no atom moved.", "The crystal has an inversion, which with time reversal keeps every level twofold, so no band's spins are split.", "Coordinates of k are in the reciprocal axes of the conventional cell.", "The remaining notes are on the crystal's structure and ground state.", "A real form can lie above another if it is made at high pressure or temperature. DFT can also misrank two forms, as r²SCAN puts rutile above anatase, and hcp Co above bcc.", "The gap in r²SCAN is typically 20 to 30% too narrow, by our tests."], "structure": {"cell": {"a": 4.008, "c": 20.714}, "sites": [["Ba", "6c", 0, 0, 0.2609], ["N", "3a", 0, 0, 0], ["H", "3b", 0, 0, 0.5]], "relaxed_in": "r²SCAN", "starting_structure": "a measured one from the Crystallography Open Database"}, "values": {"r²SCAN_gap_without_the_coupling_eV": 1.35, "r²SCAN_gap_with_the_coupling_eV": 1.34, "valence_top_at": "zone-boundary point k = (0.5, 0, 0.5)", "conduction_bottom_at": "zone-boundary point k = (0, 0.5, 1)", "valence_spin_splitting_meV": 0, "valence_spin_splitting_coefficient_α_eV_Å": 0, "conduction_spin_splitting_meV": 0, "conduction_spin_splitting_coefficient_α_eV_Å": 0}, "ground_state": {"method": "r²SCAN", "program": "dft", "energy_above_hull_meV_per_atom": 13, "magnetic_order": "none"}, "notes_on_the_results": {"notes": ["Without the coupling, neither edge is a threefold level that lies clear of the other bands, so no split-off energy is given.", "The remaining notes are on the crystal's structure and ground state.", "The crystal lies 13 meV per atom above another structure of this formula, one from OQMD in space group P-3m1."]}, "run_times": {"this_property": ["r²SCAN+SOC single point with band energies (4 atoms, 108 k-points, with a search for the band edges over many further k-points): 6 s on 16 vCPUs (AMD EPYC)."]}}